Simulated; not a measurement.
{"formula": "ScVO4", "space_group": "I4_1/amd", "property": "point defect", "of": {"defect": "interstitial H"}, "method": {"name": "r²SCAN supercell at one k-point, searched from several starting structures in PBEsol, corrected for its size, and set against HSE06's band edges, with the energies of the states that are stable or nearly so from a larger supercell of 192 atoms", "program": "VASP 6.6.1, with our DFT code for the band edges and the permittivity, and pydefect 0.10.1 for the correction", "known_error": "This sort of defect wasn't checked systematically, but donors' levels deeper than 0.1 eV were 0.4 eV from measured ones on average, and anion vacancies' 0.6 eV; formation energies were 0.5 eV off for Schottky and Frenkel pairs, nearly all in halides, and a like calculation of neutral oxygen vacancies was 0.8 eV off; those tests had no larger supercell."}, "notes": ["Charges from +1 to −1 were calculated, in a supercell of 72 atoms whose images lie 9.6 Å apart. There, at one mean-value k-point, away from Γ, VASP relaxed 13 defect structures with PBEsol, and then, with r²SCAN, the best at each charge that the defect held. A relaxation stops, often at its first step in the second functional, once it is predicted to gain under 4 meV more in the first or 8 meV in the second, and that gain is counted. One that runs out of steps may have up to 50 meV left. The size correction (after Kumagai and Oba) uses a static permittivity of 13 to 28 by axis.", "Only its likeliest places were calculated, so a lower one may have been missed. Only the nearest neighbours are listed, so longer bonds may be left out. In such a compound of V, HSE06's gap may be too wide as well as too narrow, and the levels' depths err with it. The edges' error also passes into the formation energies of charged states, and of those with a shallow or localised carrier.", "The remaining notes are on the crystal's structure and ground state.", "In our tests on thirteen oxides of pentavalent V, the gap in r²SCAN was from 13% narrower than the measured one to 30% wider, and more often wider."], "structure": {"origin_choice": 2, "cell": {"a": 6.781, "c": 6.116}, "sites": [["Sc", "4a", 0, 0.75, 0.125], ["V", "4b", 0, 0.25, 0.375], ["O", "16h", 0, 0.0571, 0.197]], "relaxed_in": "r²SCAN", "starting_structure": "a measured one from the Crystallography Open Database"}, "values": {"host_band_gap_eV": 4.16, "stable_charges": [1, 0], "further_charges_may_be_stable": true, "transition_levels": [{"charges": "+1/0", "above_valence_band_eV": 3.15, "below_conduction_band_eV": 1.01, "kind": "electron localised at the defect"}], "formation_energy_with_fermi_level_at_valence_band_top_eV": {"+1": -1.99, "0": 1.17, "-1": 6.1}, "formation_energy_with_fermi_level_in_mid_gap_eV": 0.1, "growth_for_these_energies": {"favours_the_defect": "most", "chemical_potentials_from_elements_at_0_K_eV": {"H": -0.71}, "in_equilibrium_with": ["H₂ gas at 1000 K and 1 bar"]}, "unpaired_electrons": {"+1": 0, "0": 1}, "capture_of_a_carrier": {"charge_before": 0, "captures": "hole", "zero_phonon_line_eV": 3.15, "relaxation_energy_eV": 0.95, "mean_phonon_energy_meV": 82, "huang_rhys_factor": 11.6, "classical_barrier_to_nonradiative_capture_eV": 1.27, "emission_peak_if_radiative_eV": 2.2, "emission_width_at_300_K_eV": 0.69}}, "ground_state": {"method": "r²SCAN", "program": "our DFT code", "energy_above_hull_meV_per_atom": 0, "magnetic_order": "none"}, "notes_on_the_results": {"notes": ["Aligned by the mean electrostatic potential, HSE06's valence-band top lies 0.65 eV below r²SCAN's, and its conduction-band bottom 0.53 eV above r²SCAN's, whose gap is 2.99 eV with the supercell's settings. Unless it is said below, a deep level stays put while those edges move, so its depth changes by that edge's shift.", "With r²SCAN, VASP also relaxed the states that are stable or nearly so in a larger supercell, of 192 atoms whose images lie 13.6 Å apart, and corrected them likewise. That changed their energies by +0.03 eV at +1, −0.01 eV at 0 and +0.02 eV at 0 with the electron trapped. The results include those changes, while the structures, the relaxation that follows a capture and any other state's energy are the first cell's. Counting from the valence-band top, the first cell alone gave (+1/0) at 3.16 eV.", "At the level (+1/0) the electron is localised on a single V (one with 4 O neighbours). Its energy is taken from the orbital that it fills, in the distorted cell with that orbital empty, since r²SCAN would spread it out, and moves with the conduction-band bottom from r²SCAN to HSE06. It isn't known whether the defect can turn negative, since no starting structure put a second electron into the first one's distortion.", "At a charge of +1, it has 1 O at 1.00 Å. At a charge of 0 the defect has the localised electron. 78% of its orbital is on one V, with 9% on one O nearby. The V's 4 bonds to O, of 1.68 to 1.84 Å, lengthen by between 0.04 and 0.08 Å. Farther out, one H at 2.35 Å moves most, by 0.39 Å.", "At a charge of −1 it or the atoms near it can rearrange, but the best such structure that was found misses being stable by 0.77 eV where it comes nearest: it has 2 V at 1.72 Å.", "At a charge of 0 the defect can capture a hole from the valence-band top, which frees 3.15 eV. The atoms then move, by 2.4 amu^½ Å in mass-weighted distance, and give 0.95 eV to phonons, so the emission peaks at 2.20 eV. Of that relaxation, 0.31 eV is the correction for the cell's size, mostly for the ions' polarisation beyond it. The motion and its forces are only those within the cell. By the forces that set off that motion, the phonons' mean energy is 82 meV, and so the Huang–Rhys factor is 12. That makes the band 0.66 eV wide at half its height in the cold, and 0.69 eV at 300 K. The two states' parabolas cross 1.3 eV up, which is the classical barrier to capture without light. Any error in HSE06's gap passes into these energies. Stiff modes rule the phonons' mean energy, so the Huang–Rhys factor is a lower bound. In our tests in GaN, this method's emission peaks were 0.15 to 0.9 eV too low.", "By this method an electron also traps itself in the perfect crystal, by 0.17 eV, so no more than the rest of its depth binds it to the defect.", "H₂ is taken as no richer than at 1000 K and 1 bar, and all else is at 0 K. Steam and hydrogen's other gaseous compounds are counted only as solids at 0 K, so in a crystal that hydrogen reduces easily the true formation energy is higher. With the Fermi level less than 1.99 eV above the valence-band top its energy is below zero, so it would form until it had pushed the Fermi level back."]}, "run_times": {"this_property": ["Our DFT code, r²SCAN single point (12 atoms, 4×4×4 k-mesh): 4 s on 4 vCPUs (Intel Xeon).", "Our DFT code, HSE06 single point (12 atoms, 32 k-points): 7 s on 16 vCPUs (AMD EPYC).", "Our DFT code, r²SCAN single point with band energies (12 atoms, 5×5×5 k-mesh, bands at 4 k-points): 4 s on 4 vCPUs (Intel Xeon).", "Our DFT code, r²SCAN DFPT Γ-point phonons, permittivity and Born charges with their ground state (12 atoms, 4×4×4 k-mesh, further k-points of its own for the field's response): 4 s on one H100 GPU.", "pydefect, finite-size charge corrections, 20 runs: 2 to 7 s each on 4 vCPUs (AMD EPYC), summing to 61 s.", "Its runs, timed or not, include those on the perfect crystal, and any on an element, but not those behind its hull of competing phases."]}}